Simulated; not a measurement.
{"formula": "K2PaIr3O12", "space_group": "C2", "property": "band gap", "method": {"name": "HSE06, without phonons or spin–orbit coupling", "program": "The DFT code (and the DFT code for the ground state's spin–orbit coupling)", "known_error": "In our one test on a magnet of a 4d or 5d metal HSE06's gap was about 2 eV wider than the measured one, and in 44 magnetic insulators of 3d metals it missed by 0.7 eV on average."}, "notes": ["Whether the gap is direct is judged in the zone of the magnetic cell, which is twice as large as the crystal's primitive cell and folds its bands.", "Spin–orbit coupling, which is left out, may narrow this gap, as it does those of UO₃'s forms by 0.4 to 1.0 eV (Wei et al., 2025).", "Without it, HSE06's gaps for four of those are 0.3 to 1.3 eV wider than the measured ones.", "HSE06 with spin–orbit coupling isn't set up here for magnets.", "An atomic sphere holds only a third to three quarters of a 4d or 5d ion's spin.", "The remaining notes are on the crystal's structure and ground state.", "Few compounds of Pa have been made, so a missing competing phase is likelier than usual.", "Without a U, r²SCAN can turn an insulating oxide or halide with moments into a metal.", "The magnetic orders were compared without spin–orbit coupling, which is strong on Ir, and can change which is lowest.", "r²SCAN can give a metal moments that are too large, or that the real one lacks, and can choose the wrong order."], "caution": "Some of these results are doubtful; see the notes after them.", "values": {"band_gap_eV": 0.58, "gap_type": "indirect", "least_direct_gap_eV": 0.65, "band_gap_with_spin_orbit_eV": null, "sizes_of_the_largest_moments_within_atomic_spheres_μB": {"Ir": 1.03, "O": 0.26}}, "structure": {"cell": {"a": 12.445, "b": 7.201, "c": 7.534, "beta": 123.61}, "sites": [["K", "4c", 0.11, 0, 0.8399], ["Pa", "2a", 0, 0.4358, 0], ["Ir", "2b", 0, 0.4298, 0.5], ["Ir", "4c", 0.2499, 0.677, 0.5012], ["O", "4c", 0.0759, 0.4158, 0.8023], ["O", "4c", 0.1135, 0.6229, 0.5344], ["O", "4c", 0.1156, 0.2325, 0.5408], ["O", "4c", 0.1299, 0.2149, 0.1963], ["O", "4c", 0.1398, 0.6409, 0.1962], ["O", "4c", 0.1923, 0.927, 0.4634]], "relaxed_in": "r²SCAN", "starting_structure": "a calculated one from the Alexandria database"}, "ground_state": {"method": "r²SCAN", "program": "The DFT code, and the DFT code for spin–orbit coupling, in r²SCAN's locally collinear form", "energy_above_hull_meV_per_atom": 71, "band_gap_eV": 0.0, "band_gap_with_spin_orbit_eV": null, "magnetic_order": "antiferromagnetic", "kind_of_order_is_decided_in_this_method": false}, "notes_on_the_results": {"notes": ["HSE06 can hold up moments and open a false gap in a compound of a 4d or 5d metal that is really a metal, as many ruthenates and molybdates are.", "The structure was relaxed as a metal's, since r²SCAN leaves it no gap.", "The remaining notes are on the crystal's structure and ground state.", "The crystal's relaxation began in space group R-3m with 18 atoms in the primitive cell, and didn't keep that symmetry.", "Against the structure on which the magnetic orders were first compared, the lowest one's relaxation shifts atoms by up to 0.47 Å.", "The run with the coupling was started afresh, and also from larger moments. The starts ended within 0.1 meV per atom of each other, and the first is given. The spins' common axis was held where it started, and another may be lower in energy.", "With spin–orbit coupling, Ir's spin density can point many ways within each atom, and r²SCAN has no unique form for that. The run with it takes the locally collinear form, which follows the spin's direction at each point. The gap and Ir's spin can depend strongly on that choice, and on the code. The projected form, which is the DFT code's default and takes only the spin along one axis, tends to give narrower gaps, and the multicollinear form wider ones. None is known to be the most accurate."]}, "run_times": {"this_property": ["HSE06 single point with band energies, 3 runs (36 atoms, 24 k-points, spin-polarised): from 24 min (bands at 9 k-points) to 44 min (bands at 5 k-points) on 32 vCPUs (Intel Xeon), summing to 96 min.", "PBEsol+U single point, 6 runs (36 atoms, 4 k-points, spin-polarised): 33 to 46 s each on 4 vCPUs (Intel Xeon), summing to 4.0 min.", "PBEsol+U search for the lowest filling of the orbitals (36 atoms, 4 k-points, spin-polarised, light settings): 5.1 min on 4 vCPUs (Intel Xeon).", "Together these used 52 vCPU-hours."]}}